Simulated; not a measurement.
{"formula": "Cs2KMnF6", "space_group": "Fm-3m", "property": "relaxed structure and ground state", "method": {"name": "AM05", "program": "VASP 6.6.1", "in_general": "The crystal is relaxed with density functional theory in VASP, a plane-wave PAW code, using AM05, a GGA functional, with spin. DFT starts from a learned potential's guess (PET-MAD or PET-OMat) where that lies near the starting structure, and from the starting structure too where the guess goes far. A few collinear magnetic orders are tried wherever a moment survives, and the relaxation keeps the starting symmetry unless such an order lowers it. All this is at 0 K, for perfectly ordered crystals, without zero-point energy, spin–orbit coupling, a Hubbard U or long-range dispersion forces. VASP gives the energies, forces and stresses, and our own optimiser moves the atoms and the cell, with the stress corrected for the finite cutoff."}, "caution": "Some of these results are doubtful; see the notes after them.", "values": {"volume_Å3_per_atom": 18.86, "density_g_per_cm3": 4.17, "band_gap_eV": 0.23, "least_direct_gap_eV": 0.3, "magnetic_order": "ferromagnetic", "net_spin_moment_μB_per_formula_unit": 4.0, "largest_atomic_spin_moment_μB": 3.15}, "structure": {"cell": {"a": 9.103}, "sites": [["Cs", "8c", 0.25, 0.25, 0.25], ["K", "4a", 0, 0, 0], ["Mn", "4b", 0.5, 0.5, 0.5], ["F", "24e", 0.2858, 0, 0]], "relaxed_in": "AM05", "starting_structure": "a calculated one from the Materials Project", "before_relaxation": {"space_group": "Fm-3m", "cell": {"a": 9.218}, "sites": [["Cs", "8c", 0.25, 0.25, 0.25], ["K", "4a", 0, 0, 0], ["Mn", "4b", 0.5, 0.5, 0.5], ["F", "24e", 0.2842, 0, 0]]}}, "notes_on_the_results": {"notes": ["Relaxed Cs₂KMnF₆: space group Fm-3m, 10 atoms in the primitive cell, 18.86 Å³ per atom, 4.17 g/cm³", "Neighbours: Cs has 12 F at 3.24 Å [distorted CsF₁₂ cuboctahedron]. K has 6 F at 2.60 Å [KF₆ octahedron]. Mn has 6 F at 1.95 Å [MnF₆ octahedron]. F has 1 Mn at 1.95 Å, 1 K at 2.60 Å and 4 Cs at 3.24 Å. The shortest Cs–K distance is 3.94 Å and Cs–Mn 3.94 Å.", "Elemental F couldn't be calculated in AM05, so there is no formation energy.", "Magnetism: undecided, since the lowest states are too close to rank with confidence. One has opposed spins and no net moment, and the results here are for another, which is ferromagnetic, with a net moment of 4.00 μB per formula unit (μ₀M = 0.247 T). The moments within atomic spheres, whose radii are about 0.4 of each atom's shortest bond and so grow with it, are Mn 3.15; F 0.05 and 0.01 μB.", "No state is clearly lower than this one, of those found from ten collinear starts. On one structure close to the final one, rougher runs with fewer k-points give the states these energies in meV per Mn, by the share of Mn–Mn pairs that are opposed: half at 6.40 Å, −7.0; all at 6.40 Å, −6.8; parallel, 0. With each relaxed and with the full k-points, the best other state lies 0.6 meV per Mn lower. That is within these runs' error, and here parallel spins are shown.", "The starting symmetry leaves electrons in a partly filled degenerate level, so strains that split it were tried too, and led to this state.", "Parallel spins gain 84 meV per Mn on leaving the crystal's symmetry, under which the electrons share a degenerate level's orbitals equally. That comes from filling some of those orbitals rather than others, together with the distortion, and mostly from the filling if the atoms hardly move.", "That distortion strains the crystal by up to 2.4% and shifts atoms by up to 0.07 Å, which is averaged out in the structure above. Before that averaging, Mn has 6 F (2 at 1.83 and 4 at 2.01 Å).", "Band gap (AM05): 0.23 eV, indirect, from L to X. Both edges belong to the majority spin. The least direct gap within one spin is 0.30 eV, at X."]}, "run_times": {"this_calculation": ["The learned potential PET-OMat, first guess at the structure, which DFT may not use (10 atoms): 10 s on 4 vCPUs (Intel Xeon).", "VASP, AM05 single point, 10 runs (10 atoms, spin-polarised): from 32 s to 13 min (both of those: 4×4×4 k-mesh, light settings) on 16 vCPUs, summing to 22 min.", "VASP, AM05 single point, 6 runs (20 atoms, spin-polarised): from 70 s (32 k-points, light settings) to 4.5 min (108 k-points) on 32 vCPUs, summing to 16 min.", "The learned potential PET-OMat, finite-difference Hessian to precondition DFT's relaxation, 2 runs (10 atoms): 10 to 12 s each on 4 vCPUs (AMD EPYC).", "VASP, AM05 relaxation, 2 runs (10 atoms, 5×5×5 k-mesh, spin-polarised): 3.0 min (3 steps) and 27 min (10 steps) on 16 vCPUs (AMD EPYC).", "VASP, AM05 single point with band energies (10 atoms, 5×5×5 k-mesh, bands at 92 k-points, spin-polarised): 4.0 min on 16 vCPUs (AMD EPYC).", "Together these used 23 vCPU-hours."]}}